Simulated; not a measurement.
{"formula": "V3Fe5", "space_group": "Im-3m", "property": "Bader charges", "method": {"name": "r²SCAN, with Bader's analysis of the density", "program": "our DFT code", "known_error": "In our tests on over 100 crystals, our DFT code's and VASP's mean charges of an element differed by 0.01 e in the median, and by about 0.3 e at most, in perchlorates, where our DFT code's match a calculation with all the electrons."}, "notes": ["Sites are numbered by element in the order of the structure's list, and are given only where an element's atoms differ by 0.05 e or more.", "A Bader charge is not an oxidation state: in a salt it's usually smaller, and in an alloy it also counts how the atoms share the space.", "Our own script averages the atoms' charges, and gives any maximum of the density on a bond between two like atoms of a non-metal or metalloid to those atoms.", "Electrons between the atoms, as in an electride, count as an atom's unless the density has a maximum there.", "The remaining notes are on the crystal's structure and ground state.", "r²SCAN puts the magnetic metals Cr, Fe and Co too low in energy beside many of their compounds, so one that has been made can seem unstable, most of all where that element is among its competing phases.", "r²SCAN can give a metal moments that are too large, or that the real one lacks, and can choose the wrong order."], "caution": "The crystal's structure or ground state is in some doubt; see the notes after the results.", "values": {"mean_charges_e": {"V": 0.82, "Fe": -0.49}, "charges_of_unlike_sites_e": {"Fe1": -0.11, "Fe2": -0.59}, "mean_basin_volumes_Å3": {"V": 10.4, "Fe": 13.3}}, "structure": {"cell": {"a": 5.799}, "sites": [["V", "6b", 0, 0.5, 0.5], ["Fe", "2a", 0, 0, 0], ["Fe", "8c", 0.25, 0.25, 0.25]], "relaxed_in": "r²SCAN", "starting_structure": "a calculated one from the Alexandria database"}, "ground_state": {"method": "r²SCAN", "program": "our DFT code", "energy_above_hull_meV_per_atom": 61, "magnetic_order": "ferrimagnetic"}, "notes_on_the_results": {"notes": ["The remaining notes are on the crystal's structure and ground state.", "Another structure of this formula, one from Alexandria in space group Cmmm, lies 14 meV per atom below the crystal."]}, "run_times": {"this_property": ["Our DFT code, r²SCAN single point with Bader charges (8 atoms, 10×10×10 k-mesh, spin-polarised): 46 s on 4 vCPUs (AMD EPYC)."]}}